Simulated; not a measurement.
{"formula": "K2B12F12", "space_group": "C2/c", "property": "band gap under pressure", "method": {"name": "r²SCAN, from cells of slightly less and more volume with the shape and atoms relaxed, at 0 K", "program": "dft", "known_error": "In our tests of r²SCAN on nine mostly stiff crystals without moments, the gap's dE/d ln V was on average 1.0 eV from the measured one and its dE/dP 7 meV per GPa, though a soft crystal's error per GPa can be many times that."}, "notes": ["The remaining notes are on the crystal's structure and ground state.", "The gap in r²SCAN is typically 20 to 30% too narrow, by our tests."], "caution": "Some of these results are doubtful; see the notes after them.", "structure": {"cell": {"a": 8.239, "b": 14.244, "c": 11.358, "beta": 93.24}, "sites": [["K", "4a", 0, 0, 0], ["K", "4e", 0, 0.3319, 0.25], ["B", "8f", 0.0329, 0.3298, 0.901], ["B", "8f", 0.0707, 0.2285, 0.8131], ["B", "8f", 0.0709, 0.4307, 0.8124], ["B", "8f", 0.1326, 0.2669, 0.672], ["B", "8f", 0.1332, 0.3921, 0.6713], ["B", "8f", 0.1969, 0.3298, 0.8031], ["F", "8f", 0.0615, 0.3312, 0.0213], ["F", "8f", 0.1217, 0.1429, 0.8595], ["F", "8f", 0.135, 0.487, 0.3604], ["F", "8f", 0.1411, 0.1654, 0.1565], ["F", "8f", 0.2393, 0.2119, 0.6127], ["F", "8f", 0.2454, 0.4436, 0.6128]], "relaxed_in": "r²SCAN", "starting_structure": "a calculated one from the Materials Project"}, "values": {"gap_slope_with_pressure_meV_per_GPa": 0.2, "gap_slope_with_log_volume_eV": 0.0, "least_direct_gap_slope_with_log_volume_eV": -0.04, "hydrostatic_bulk_modulus_GPa": 15.4}, "ground_state": {"method": "r²SCAN", "program": "dft", "energy_above_hull_meV_per_atom": 105, "band_gap_eV": 3.05, "magnetic_order": "none"}, "notes_on_the_results": {"notes": ["With 2% less and more volume (steps of 0.02 in ln V), and the shape and atoms relaxed, the pressure changes by +0.33 and −0.28 GPa, which is a bulk modulus of 15.4 GPa. Each 1% of volume changes a by 0.42%, b by 0.32% and c by 0.24%, and the angles too.", "The r²SCAN gap changes by +1 meV when squeezed and by 0 meV when stretched, so dE/d ln V is 0.00 eV and dE/dP is 0.2 meV per GPa.", "The least direct gap changes by +1 meV when squeezed and by 0 meV when stretched, so its dE/d ln V is −0.04 eV and its dE/dP is 2.6 meV per GPa.", "A slope of under 1 eV in the volume is within the method's error, so even its sign is unsure."]}, "run_times": {"this_property": ["r²SCAN relaxation in a fixed cell, 9 runs (52 atoms, 60 k-points): from 19 s (2 steps) to 61 s (4 steps) on 16 vCPUs, summing to 5.4 min.", "r²SCAN single point with band energies, 3 runs (52 atoms, 18 k-points, bands at 31 k-points): 12 to 23 s each on 16 vCPUs, summing to 49 s.", "Together these used 1.7 vCPU-hours."]}}